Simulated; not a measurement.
{"material": "V on ZnO(0001)", "family": "contacts to zinc oxide and gallium oxide", "design": {"semiconductor": "ZnO", "face": "(0001)", "contact": "V"}, "name": "V on ZnO(0001)", "semiconductor": "ZnO", "semiconductor_face": "(0001)", "contact": "V", "contact_structure": "bcc", "contact_space_group": "Im-3m", "spin": "none, so any magnetic order is left out", "terminating_element": null, "segregated_element": null, "method": "Periodic cells of alternating semiconductor and contact, each with two interfaces and its own orientation of the contact, which takes the strain. The learned potential PET-MAD chose each cell's endings and arrangement. Our DFT code then relaxed all but the semiconductor's middle in r²SCAN (PAW, 480 eV). A barrier joins r²SCAN's Fermi level to the bulk's HSE06 band edges through the electrostatic potential in that middle, with spin–orbit coupling in the valence edge. It is the named face's, and the interface energy is the mean of that face's and the opposite one's. The interface energy is against the bulk semiconductor and the strained contact, whose strain energy is the learned potential's, at the chemical potentials given, which are in the middle of any range that is left free, and against the pure element for any added atoms. That with no reservoir has each cell at the potentials that favour it least, of those that the two crystals allow. A relaxation has settled once its forces are under 0.12 eV/Å and the next step promises under 0.03 eV, or once they are under 0.35 eV/Å and two steps have gained under 0.03 eV.", "check_against_measurements": {"summary": "This method failed its comparison with measurements on such contacts. Against published electron barriers of 28 contacts on ZnO and β-Ga₂O₃, it was 0.57 eV off (root mean square), and 0.28 eV too low on average. The difference between two contacts was 0.75 eV off, which is worse than the 0.25 eV of predicting none, as it makes barriers vary with the metal far more than measured ones do. Compounds and interface energies are unchecked. That comparison came before the search was made to favour stoichiometric faces, and a rerun of most of its cases was still worse than predicting none. The calculated gaps of ZnO and β-Ga₂O₃ are only 2.50 and 4.19 eV, against a measured 3.35 (as quoted in Allen's thesis, University of Canterbury, 2008) and 4.88 (as quoted by Mock et al., Physical Review B 96, 245205, 2017), so hole barriers are probably too low. So these values are this method's, and aren't known to be a real contact's.", "properties": {}}, "notes": ["on this polar face the barrier is rough, as the potential's slope in the semiconductor's middle is followed in a straight line to the face", "every interface is clean and at 0 K; the search lets the outer 3 to 4 Å of each crystal mix, which for a reactive metal can take up most or all of the contact, as that may be only 11 Å thick", "the search is short and can miss the lowest arrangement, and the barriers have no image lowering or band bending", "the k-mesh is shifted to leave out the zone's centre, so states at a band's very edge aren't sampled; a negative barrier means that the Fermi level lies in the band, and its size is rough", "VASP supplied the band edges' small steps from the k-mesh to the true extrema, and the spin–orbit shift", "in choosing the cells, any more or less O than a stoichiometric face has was priced at whichever end of the semiconductor's range of chemical potentials favours it least", "the search could add or remove outer atoms, so the element that meets the contact needn't be the one that usually ends this face"], "caution": "Some of these results are doubtful; see the notes after them.", "electron_barrier_eV": -0.48, "hole_barrier_eV": 2.98, "hse06_band_gap_eV": 2.5, "interface_energy_J_per_m2": -2.47, "interface_energy_with_no_reservoir_J_per_m2": -0.58, "values_are": "means over the cells", "cells_without_a_result": 0, "barrier_standard_error_eV": 0.17, "barrier_standard_error_is": "from these cells' scatter", "chemical_potentials_against_the_elements_eV": {"Zn": -1.64, "O": -1.64, "V": 0.0}, "cells": [{"contact_face": "(310)", "contact_strains_percent": [-0.2, -2.9], "area_angstrom2": 54.5, "formula": "O55V52Zn48", "electron_barrier_eV": -0.82, "hole_barrier_eV": 3.32, "interface_energy_J_per_m2": -2.33, "rough_electron_barrier_at_the_opposite_face_eV": 0.18, "k_mesh": [4, 4, 1], "largest_force_eV_per_angstrom": 0.072, "relaxation_settled": true, "thickest_mixed_layer_angstrom": 0.4, "contact_atoms": 52, "contact_atoms_over_3.6_angstrom_from_the_semiconductors": 21, "structure_from_the_learned_potential": {"lattice_angstrom": [[-6.478, 0.0, 0.0], [1.619, -8.415, 0.0], [2.311, -1.482, 34.421]], "species": ["V", "V", "V", "V", "V", "V", "V", "V", "V", "V", "V", "V", "O", "O", "V", "V", "V", "V", "O", "O", "O", "Zn", "O", "Zn", "Zn", "Zn", "Zn", "Zn", "O", "O", "O", "O", "O", "O", "Zn", "Zn", "Zn", "Zn", "Zn", "Zn", "O", "O", "O", "O", "O", "O", "Zn", "Zn", "Zn", "Zn", "Zn", "Zn", "O", "O", "O", "O", "O", "O", "Zn", "Zn", "Zn", "Zn", "Zn", "Zn", "O", "O", "O", "O", "O", "O", "Zn", "Zn", "Zn", "Zn", "Zn", "Zn", "O", "O", "O", "O", "O", "O", "Zn", "Zn", "Zn", "Zn", "Zn", "Zn", "O", "O", "O", "O", "O", "O", "Zn", "Zn", "Zn", "Zn", "Zn", "Zn", "Zn", "Zn", "O", "O", "O", "O", "Zn", "Zn", "Zn", "O", "Zn", "O", "O", "O", "O", "V", "V", "V", "O", "O", "V", "O", "O", "V", "V", "V", "V", "V", "V", "V", "V", "V", "V", "V", "V", "V", "V", "V", "V", "V", "V", "V", "V", "V", "V", "V", "V", "V", "V", "V", "V", "V", "V", "V", "V"], "cartesian_positions_angstrom": [[-1.066, -3.818, -15.059], [0.947, -5.942, -15.024], [-3.482, -7.988, -14.993], [-3.05, -1.659, -15.003], [-5.401, -1.864, -14.299], [-3.425, -3.963, -14.291], [-1.463, -6.128, -14.113], [0.588, -8.242, -14.09], [0.646, -4.206, -13.209], [-3.867, -6.295, -13.061], [-1.385, -2.168, -12.941], [-3.389, 0.004, -12.715], [-5.949, -2.302, -12.476], [-3.93, -4.46, -12.436], [-5.837, -0.307, -12.275], [-1.9, -4.48, -12.244], [0.152, -6.628, -12.22], [-3.997, -2.532, -12.03], [-2.602, -1.432, -11.649], [-0.125, -4.881, -11.499], [-0.921, -7.537, -11.054], [-4.479, -6.994, -10.27], [-4.652, -2.915, -10.285], [-1.252, -0.738, -10.209], [-2.074, -6.268, -10.119], [-0.184, -3.435, -10.08], [-5.083, -0.953, -9.919], [-2.958, -3.922, -9.844], [-4.85, -6.562, -8.323], [-1.633, -0.902, -8.261], [-1.647, -6.544, -8.212], [-0.015, -3.73, -8.153], [-4.864, -0.934, -8.019], [-3.201, -3.763, -7.942], [0.005, -5.63, -7.608], [-1.597, -8.395, -7.528], [-4.86, -2.838, -7.477], [1.578, -8.38, -7.485], [-1.591, -2.738, -7.466], [-3.274, -5.674, -7.456], [-3.245, -5.63, -5.514], [-4.863, -2.808, -5.512], [0.002, -5.617, -5.619], [-1.606, -2.789, -5.517], [-1.612, -8.408, -5.561], [-0.013, 0.013, -5.543], [-4.882, -6.537, -4.888], [0.002, -3.762, -4.901], [-1.602, -6.545, -4.902], [-3.234, -3.741, -4.904], [-4.857, -0.93, -4.908], [-1.626, -0.926, -4.883], [-4.858, -6.545, -2.929], [0.0, -3.74, -2.929], [-1.619, -6.545, -2.929], [-3.239, -3.74, -2.929], [-4.858, -0.935, -2.929], [-1.619, -0.935, -2.929], [-3.239, -5.61, -2.296], [-4.858, -2.805, -2.296], [0.0, -5.61, -2.296], [-1.619, -2.805, -2.296], [-1.619, -8.415, -2.296], [0.0, 0.0, -2.296], [-3.239, -5.61, -0.316], [-4.858, -2.805, -0.316], [0.0, -5.61, -0.316], [-1.619, -2.805, -0.316], [-1.619, -8.415, -0.316], [0.0, 0.0, -0.316], [-4.858, -6.545, 0.316], [0.0, -3.74, 0.316], [-1.619, -6.545, 0.316], [-3.239, -3.74, 0.316], [-4.858, -0.935, 0.316], [-1.619, -0.935, 0.316], [-4.858, -6.545, 2.296], [0.0, -3.74, 2.296], [-1.619, -6.545, 2.296], [-3.239, -3.74, 2.296], [-4.858, -0.935, 2.296], [-1.619, -0.935, 2.296], [-3.239, -5.61, 2.929], [-4.858, -2.805, 2.929], [0.0, -5.61, 2.929], [-1.619, -2.805, 2.929], [-1.619, -8.415, 2.929], [0.0, 0.0, 2.929], [-3.273, -5.587, 4.92], [-4.866, -2.776, 4.922], [0.015, -5.603, 4.949], [-1.612, -2.825, 4.944], [-1.646, -8.424, 4.91], [0.033, -0.027, 4.956], [-4.851, -6.574, 5.499], [0.031, -3.725, 5.522], [-1.648, -6.545, 5.416], [-3.271, -3.72, 5.511], [-4.826, -0.957, 5.634], [-1.637, -0.928, 5.44], [-0.016, -0.116, 7.998], [-0.039, -5.648, 7.887], [-1.685, -0.934, 7.435], [-4.869, -6.606, 7.574], [0.041, -3.735, 7.586], [-4.776, -0.959, 7.678], [-4.85, -2.892, 8.551], [-3.27, -5.593, 8.038], [-1.566, -8.322, 8.19], [-1.678, -6.515, 7.39], [-1.62, -2.8, 7.887], [-3.286, -3.694, 7.509], [-2.821, -5.141, 9.903], [-0.796, -7.267, 9.848], [-0.383, -0.872, 9.876], [-1.08, -5.476, 10.713], [-3.11, -3.37, 10.713], [-0.67, 0.86, 10.722], [-1.028, -3.483, 10.713], [0.935, -5.548, 10.72], [-5.134, -1.264, 10.696], [-5.122, 0.776, 10.758], [-3.118, -1.38, 10.736], [0.875, -3.641, 11.472], [-3.632, -5.781, 11.574], [-3.216, 0.518, 11.566], [-1.188, -1.59, 11.54], [-1.534, -3.878, 12.674], [0.492, -5.97, 12.694], [-5.586, 0.299, 12.693], [-3.561, -1.79, 12.694], [-1.476, 0.124, 13.493], [-1.88, -6.176, 13.49], [0.546, -1.993, 13.501], [-3.912, -4.078, 13.512], [-4.246, -6.368, 14.491], [-3.841, -0.058, 14.49], [0.204, -4.259, 14.507], [-1.818, -2.162, 14.496], [0.242, -0.283, 15.466], [-4.207, -2.378, 15.469], [-0.161, -6.593, 15.46], [-2.185, -4.487, 15.464], [-0.103, -2.576, 16.461], [-4.563, -4.688, 16.448], [-2.143, -0.48, 16.454], [-2.546, -6.799, 16.441], [-0.462, -4.885, 17.426], [1.55, -7.001, 17.421], [-2.482, -2.768, 17.438], [-4.521, -0.684, 17.443], [-0.842, -7.224, 18.382], [-0.424, -0.881, 18.428], [-2.863, -5.112, 18.368], [-4.89, -2.985, 18.413]]}, "structure_relaxed_in_r2scan": {"lattice_angstrom": [[-6.478, 0.0, 0.0], [1.619, -8.415, 0.0], [2.493, -1.431, 34.401]], "species": ["V", "V", "V", "V", "V", "V", "V", "V", "V", "V", "V", "V", "O", "O", "V", "V", "V", "V", "O", "O", "O", "Zn", "O", "Zn", "Zn", "Zn", "Zn", "Zn", "O", "O", "O", "O", "O", "O", "Zn", "Zn", "Zn", "Zn", "Zn", "Zn", "O", "O", "O", "O", "O", "O", "Zn", "Zn", "Zn", "Zn", "Zn", "Zn", "O", "O", "O", "O", "O", "O", "Zn", "Zn", "Zn", "Zn", "Zn", "Zn", "O", "O", "O", "O", "O", "O", "Zn", "Zn", "Zn", "Zn", "Zn", "Zn", "O", "O", "O", "O", "O", "O", "Zn", "Zn", "Zn", "Zn", "Zn", "Zn", "O", "O", "O", "O", "O", "O", "Zn", "Zn", "Zn", "Zn", "Zn", "Zn", "Zn", "Zn", "O", "O", "O", "O", "Zn", "Zn", "Zn", "O", "Zn", "O", "O", "O", "O", "V", "V", "V", "O", "O", "V", "O", "O", "V", "V", "V", "V", "V", "V", "V", "V", "V", "V", "V", "V", "V", "V", "V", "V", "V", "V", "V", "V", "V", "V", "V", "V", "V", "V", "V", "V", "V", "V", "V", "V"], "cartesian_positions_angstrom": [[-1.078, -3.76, -15.089], [0.944, -5.883, -15.043], [-3.462, -7.923, -14.977], [-3.06, -1.6, -15.015], [-5.387, -1.782, -14.268], [-3.409, -3.899, -14.259], [-1.45, -6.096, -14.132], [0.61, -8.177, -14.105], [0.637, -4.145, -13.206], [-3.886, -6.273, -13.068], [-1.392, -2.075, -13.013], [-3.387, 0.042, -12.625], [-5.983, -2.262, -12.449], [-3.911, -4.443, -12.409], [-5.852, -0.255, -12.26], [-1.879, -4.518, -12.254], [0.119, -6.604, -12.255], [-4.056, -2.506, -12.054], [-2.591, -1.468, -11.666], [-0.097, -4.852, -11.501], [-0.814, -7.572, -10.953], [-4.471, -6.97, -10.256], [-4.626, -2.933, -10.273], [-1.256, -0.753, -10.199], [-2.058, -6.306, -10.141], [-0.188, -3.409, -10.071], [-5.099, -0.98, -9.94], [-2.939, -3.951, -9.856], [-4.844, -6.576, -8.311], [-1.631, -0.919, -8.214], [-1.648, -6.567, -8.188], [-0.004, -3.753, -8.126], [-4.861, -0.941, -8.02], [-3.195, -3.776, -7.929], [0.002, -5.649, -7.622], [-1.598, -8.412, -7.526], [-4.85, -2.846, -7.495], [1.585, -8.399, -7.494], [-1.582, -2.76, -7.47], [-3.263, -5.681, -7.467], [-3.246, -5.639, -5.507], [-4.862, -2.813, -5.506], [0.003, -5.627, -5.61], [-1.602, -2.797, -5.503], [-1.613, -8.416, -5.54], [-0.009, 0.007, -5.536], [-4.88, -6.543, -4.896], [0.007, -3.77, -4.914], [-1.602, -6.55, -4.912], [-3.232, -3.747, -4.918], [-4.857, -0.937, -4.917], [-1.623, -0.932, -4.894], [-4.858, -6.545, -2.929], [0.0, -3.74, -2.929], [-1.619, -6.545, -2.929], [-3.239, -3.74, -2.929], [-4.858, -0.935, -2.929], [-1.619, -0.935, -2.929], [-3.239, -5.61, -2.296], [-4.858, -2.805, -2.296], [0.0, -5.61, -2.296], [-1.619, -2.805, -2.296], [-1.619, -8.415, -2.296], [0.0, 0.0, -2.296], [-3.239, -5.61, -0.316], [-4.858, -2.805, -0.316], [0.0, -5.61, -0.316], [-1.619, -2.805, -0.316], [-1.619, -8.415, -0.316], [0.0, 0.0, -0.316], [-4.858, -6.545, 0.316], [0.0, -3.74, 0.316], [-1.619, -6.545, 0.316], [-3.239, -3.74, 0.316], [-4.858, -0.935, 0.316], [-1.619, -0.935, 0.316], [-4.858, -6.545, 2.296], [0.0, -3.74, 2.296], [-1.619, -6.545, 2.296], [-3.239, -3.74, 2.296], [-4.858, -0.935, 2.296], [-1.619, -0.935, 2.296], [-3.239, -5.61, 2.929], [-4.858, -2.805, 2.929], [0.0, -5.61, 2.929], [-1.619, -2.805, 2.929], [-1.619, -8.415, 2.929], [0.0, 0.0, 2.929], [-3.274, -5.588, 4.907], [-4.862, -2.768, 4.911], [0.023, -5.602, 4.942], [-1.615, -2.823, 4.928], [-1.643, -8.417, 4.897], [0.04, -0.026, 4.943], [-4.843, -6.577, 5.523], [0.035, -3.713, 5.532], [-1.645, -6.538, 5.43], [-3.273, -3.72, 5.528], [-4.816, -0.952, 5.655], [-1.634, -0.922, 5.446], [-0.014, -0.138, 8.015], [-0.024, -5.626, 7.86], [-1.695, -0.922, 7.43], [-4.872, -6.617, 7.591], [0.027, -3.713, 7.578], [-4.761, -0.94, 7.682], [-4.853, -2.875, 8.546], [-3.274, -5.585, 8.066], [-1.56, -8.297, 8.212], [-1.674, -6.494, 7.397], [-1.637, -2.787, 7.896], [-3.296, -3.691, 7.517], [-2.873, -5.154, 9.939], [-0.835, -7.304, 9.875], [-0.395, -0.895, 9.884], [-1.129, -5.504, 10.728], [-3.154, -3.379, 10.761], [-0.713, 0.824, 10.752], [-1.059, -3.486, 10.742], [0.899, -5.571, 10.756], [-5.168, -1.283, 10.733], [-5.149, 0.759, 10.792], [-3.164, -1.393, 10.754], [0.82, -3.673, 11.541], [-3.664, -5.808, 11.615], [-3.249, 0.522, 11.607], [-1.23, -1.591, 11.572], [-1.607, -3.925, 12.691], [0.414, -6.022, 12.717], [-5.668, 0.262, 12.721], [-3.635, -1.833, 12.711], [-1.541, 0.084, 13.551], [-1.941, -6.227, 13.553], [0.486, -2.021, 13.537], [-3.98, -4.108, 13.557], [-4.298, -6.39, 14.52], [-3.903, -0.098, 14.526], [0.154, -4.292, 14.529], [-1.875, -2.195, 14.523], [0.224, -0.291, 15.48], [-4.244, -2.376, 15.489], [-0.185, -6.616, 15.476], [-2.188, -4.504, 15.464], [-0.058, -2.545, 16.463], [-4.5, -4.651, 16.437], [-2.112, -0.472, 16.479], [-2.508, -6.764, 16.444], [-0.348, -4.845, 17.408], [1.662, -6.947, 17.424], [-2.377, -2.695, 17.416], [-4.446, -0.62, 17.457], [-0.692, -7.136, 18.384], [-0.271, -0.808, 18.404], [-2.7, -5.005, 18.347], [-4.736, -2.891, 18.404]]}}, {"contact_face": "(110)", "contact_strains_percent": [0.9, -4.5], "area_angstrom2": 72.7, "formula": "O74V84Zn64", "electron_barrier_eV": -0.33, "hole_barrier_eV": 2.83, "interface_energy_J_per_m2": -2.23, "rough_electron_barrier_at_the_opposite_face_eV": -0.27, "k_mesh": [4, 2, 1], "largest_force_eV_per_angstrom": 0.09, "relaxation_settled": true, "thickest_mixed_layer_angstrom": 1.3, "contact_atoms": 84, "contact_atoms_over_3.6_angstrom_from_the_semiconductors": 38, "structure_from_the_learned_potential": {"lattice_angstrom": [[-6.478, 0.0, 0.0], [3.239, -11.219, 0.0], [-1.504, -2.407, 36.869]], "species": ["V", "V", "V", "V", "V", "V", "V", "V", "V", "V", "V", "V", "O", "O", "O", "V", "V", "V", "V", "V", "V", "V", "V", "V", "V", "V", "O", "O", "O", "O", "O", "O", "Zn", "Zn", "Zn", "Zn", "Zn", "Zn", "Zn", "Zn", "O", "O", "O", "O", "O", "O", "O", "O", "Zn", "Zn", "Zn", "Zn", "Zn", "Zn", "Zn", "Zn", "O", "O", "O", "O", "O", "O", "O", "O", "Zn", "Zn", "Zn", "Zn", "Zn", "Zn", "Zn", "Zn", "O", "O", "O", "O", "O", "O", "O", "O", "Zn", "Zn", "Zn", "Zn", "Zn", "Zn", "Zn", "Zn", "O", "O", "O", "O", "O", "O", "O", "O", "Zn", "Zn", "Zn", "Zn", "Zn", "Zn", "Zn", "Zn", "O", "O", "O", "O", "O", "O", "O", "O", "Zn", "Zn", "Zn", "Zn", "Zn", "Zn", "Zn", "Zn", "O", "O", "O", "O", "O", "O", "O", "O", "Zn", "Zn", "Zn", "Zn", "Zn", "Zn", "Zn", "Zn", "Zn", "Zn", "O", "O", "O", "O", "O", "O", "Zn", "O", "Zn", "Zn", "Zn", "O", "Zn", "Zn", "V", "O", "O", "O", "O", "O", "O", "O", "O", "O", "V", "V", "V", "V", "V", "V", "V", "V", "V", "V", "V", "V", "V", "V", "V", "V", "V", "V", "V", "V", "V", "V", "V", "V", "V", "V", "V", "V", "V", "V", "V", "V", "V", "V", "V", "V", "V", "V", "V", "V", "V", "V", "V", "V", "V", "V", "V", "V", "V", "V", "V", "V", "V", "V", "V", "V", "V", "V", "V", "V"], "cartesian_positions_angstrom": [[2.026, -10.36, -14.707], [-1.8, -3.808, -14.738], [0.513, -4.742, -14.671], [-1.015, -6.601, -14.6], [-3.397, -5.656, -14.618], [-0.262, -1.922, -14.574], [-2.73, -1.047, -14.53], [-0.18, -9.392, -14.466], [-2.591, -8.521, -14.47], [-5.086, -0.044, -14.427], [1.468, -7.496, -14.47], [-4.305, -2.984, -14.472], [-3.106, -10.108, -13.302], [-3.197, -4.195, -13.254], [1.535, -7.311, -12.547], [-0.508, -0.52, -12.509], [-2.457, -2.517, -12.506], [-0.051, -3.161, -12.504], [-2.988, -7.131, -12.437], [-1.496, -5.187, -12.454], [-0.383, -7.628, -12.379], [1.445, -5.32, -12.402], [-4.74, -1.587, -12.318], [0.213, -11.007, -12.28], [1.948, -9.181, -12.175], [-1.793, -9.592, -11.972], [-4.955, -3.641, -11.3], [-0.102, -5.956, -11.269], [-1.588, -3.708, -11.106], [-3.133, -1.427, -11.068], [0.052, -1.626, -11.051], [-3.493, -5.847, -11.034], [0.151, -9.298, -10.15], [-1.558, -7.274, -10.114], [-3.335, -4.033, -10.144], [-1.607, -0.363, -10.097], [-4.836, -0.108, -10.036], [1.704, -7.206, -10.039], [-3.316, -9.356, -9.938], [0.03, -3.437, -9.954], [-1.617, -6.587, -8.289], [-1.604, -0.925, -8.244], [-4.846, -0.906, -8.243], [-3.252, -3.765, -8.258], [1.614, -6.554, -8.197], [0.015, -9.354, -8.11], [0.004, -3.714, -8.127], [-3.248, -9.357, -7.99], [-0.017, -5.637, -7.569], [-3.224, -5.654, -7.552], [-1.671, -2.784, -7.537], [-4.814, -2.759, -7.522], [-3.222, -0.008, -7.491], [0.008, -0.045, -7.459], [-1.594, -8.431, -7.45], [1.595, -8.41, -7.416], [-1.614, -8.402, -5.511], [-3.234, -5.607, -5.597], [-4.85, -2.805, -5.577], [1.616, -8.399, -5.482], [-0.007, -5.602, -5.603], [-1.63, -2.807, -5.588], [0.004, -11.232, -5.547], [0.002, -0.02, -5.521], [-3.236, -9.355, -4.886], [1.614, -6.515, -4.892], [-0.004, -3.74, -4.91], [-0.002, -9.361, -4.878], [-1.616, -6.527, -4.889], [-3.239, -3.751, -4.896], [-4.851, -0.947, -4.88], [-1.623, -0.952, -4.881], [-3.239, -9.35, -2.929], [1.619, -6.545, -2.929], [0.0, -3.74, -2.929], [0.0, -9.35, -2.929], [-1.619, -6.545, -2.929], [-3.239, -3.74, -2.929], [-4.858, -0.935, -2.929], [-1.619, -0.935, -2.929], [-1.619, -8.415, -2.296], [-3.239, -5.61, -2.296], [-4.858, -2.805, -2.296], [1.619, -8.415, -2.296], [0.0, -5.61, -2.296], [-1.619, -2.805, -2.296], [0.0, -11.219, -2.296], [0.0, 0.0, -2.296], [-1.619, -8.415, -0.316], [-3.239, -5.61, -0.316], [-4.858, -2.805, -0.316], [1.619, -8.415, -0.316], [0.0, -5.61, -0.316], [-1.619, -2.805, -0.316], [0.0, -11.219, -0.316], [0.0, 0.0, -0.316], [-3.239, -9.35, 0.316], [1.619, -6.545, 0.316], [0.0, -3.74, 0.316], [0.0, -9.35, 0.316], [-1.619, -6.545, 0.316], [-3.239, -3.74, 0.316], [-4.858, -0.935, 0.316], [-1.619, -0.935, 0.316], [-3.239, -9.35, 2.296], [1.619, -6.545, 2.296], [0.0, -3.74, 2.296], [0.0, -9.35, 2.296], [-1.619, -6.545, 2.296], [-3.239, -3.74, 2.296], [-4.858, -0.935, 2.296], [-1.619, -0.935, 2.296], [-1.619, -8.415, 2.929], [-3.239, -5.61, 2.929], [-4.858, -2.805, 2.929], [1.619, -8.415, 2.929], [0.0, -5.61, 2.929], [-1.619, -2.805, 2.929], [0.0, -11.219, 2.929], [0.0, 0.0, 2.929], [-1.647, -8.422, 4.918], [-3.216, -5.627, 4.911], [-4.818, -2.773, 4.922], [1.606, -8.412, 4.912], [0.024, -5.628, 4.916], [-1.585, -2.794, 4.998], [-0.034, -11.206, 4.964], [-0.045, -0.005, 4.95], [-3.265, -9.335, 5.532], [1.646, -6.558, 5.538], [0.076, -3.774, 5.444], [-0.015, -9.309, 5.519], [-1.598, -6.559, 5.522], [-3.237, -3.781, 5.468], [-4.9, -0.916, 5.548], [-1.669, -0.912, 5.451], [-1.467, -2.929, 7.777], [-4.738, -2.789, 8.061], [-4.994, -0.913, 7.549], [0.174, -3.775, 7.466], [-3.311, -9.366, 7.509], [-0.038, -9.231, 7.504], [-1.552, -6.542, 7.511], [1.688, -6.524, 7.518], [-0.296, -10.958, 8.242], [-3.163, -3.787, 7.477], [0.061, -5.647, 8.137], [-1.723, -8.38, 8.144], [1.597, -8.386, 8.205], [-1.864, -0.979, 7.998], [-0.123, 0.036, 8.229], [-3.178, -5.653, 8.184], [-2.622, -1.679, 9.772], [-1.823, -8.758, 10.078], [-4.314, -0.669, 10.171], [-0.895, -2.598, 10.13], [0.207, -5.398, 10.105], [1.986, -7.894, 10.102], [2.929, -10.861, 10.158], [-2.726, -5.878, 10.102], [0.477, -9.937, 10.236], [-3.758, -3.205, 10.198], [-2.86, -7.607, 11.254], [1.093, -6.677, 11.3], [-2.067, -10.416, 11.325], [0.144, -3.823, 11.341], [2.024, -9.5, 11.326], [-0.571, -1.065, 11.438], [-0.395, -8.591, 11.349], [-1.311, -5.721, 11.408], [-3.754, -4.84, 11.389], [-2.935, -0.12, 11.542], [-4.621, -2.029, 11.572], [-2.218, -2.987, 11.652], [-2.523, -9.018, 13.465], [-0.914, -7.166, 13.469], [1.528, -8.092, 13.488], [0.666, -5.3, 13.52], [2.332, -10.888, 13.569], [-3.357, -6.239, 13.486], [-0.095, -9.946, 13.562], [-0.139, -2.491, 13.633], [-5.001, -0.589, 13.614], [-1.762, -4.389, 13.599], [-2.577, -1.554, 13.693], [-4.219, -3.454, 13.652], [-4.6, -2.022, 15.809], [-2.161, -2.963, 15.804], [0.266, -3.904, 15.772], [-3.784, -4.842, 15.743], [-1.339, -5.778, 15.703], [1.092, -6.707, 15.682], [-2.951, -7.637, 15.669], [-0.514, -8.566, 15.691], [1.921, -9.5, 15.713], [-2.138, -10.431, 15.741], [-2.956, -0.144, 15.788], [-0.53, -1.083, 15.8], [-4.192, -3.434, 17.974], [-1.748, -4.359, 17.946], [0.676, -5.308, 17.927], [-3.364, -6.237, 17.899], [-0.927, -7.177, 17.881], [1.508, -8.103, 17.892], [-2.542, -9.041, 17.914], [-0.11, -9.974, 17.95], [2.317, -10.908, 17.972], [-4.991, -0.615, 17.991], [-2.564, -1.555, 17.999], [-0.127, -2.484, 18.003], [-3.804, -4.819, 20.094], [-1.338, -5.758, 20.086], [1.092, -6.699, 20.088], [-2.951, -7.65, 20.063], [-0.492, -8.568, 20.079], [1.922, -9.517, 20.119], [-2.115, -10.435, 20.176], [-2.953, -0.142, 20.151], [-0.535, -1.074, 20.217], [-4.613, -2.025, 20.202], [-2.155, -2.961, 20.144], [0.268, -3.894, 20.165]]}, "structure_relaxed_in_r2scan": {"lattice_angstrom": [[-6.478, 0.0, 0.0], [3.239, -11.219, 0.0], [-1.539, -2.457, 36.811]], "species": ["V", "V", "V", "V", "V", "V", "V", "V", "V", "V", "V", "V", "O", "O", "O", "V", "V", "V", "V", "V", "V", "V", "V", "V", "V", "V", "O", "O", "O", "O", "O", "O", "Zn", "Zn", "Zn", "Zn", "Zn", "Zn", "Zn", "Zn", "O", "O", "O", "O", "O", "O", "O", "O", "Zn", "Zn", "Zn", "Zn", "Zn", "Zn", "Zn", "Zn", "O", "O", "O", "O", "O", "O", "O", "O", "Zn", "Zn", "Zn", "Zn", "Zn", "Zn", "Zn", "Zn", "O", "O", "O", "O", "O", "O", "O", "O", "Zn", "Zn", "Zn", "Zn", "Zn", "Zn", "Zn", "Zn", "O", "O", "O", "O", "O", "O", "O", "O", "Zn", "Zn", "Zn", "Zn", "Zn", "Zn", "Zn", "Zn", "O", "O", "O", "O", "O", "O", "O", "O", "Zn", "Zn", "Zn", "Zn", "Zn", "Zn", "Zn", "Zn", "O", "O", "O", "O", "O", "O", "O", "O", "Zn", "Zn", "Zn", "Zn", "Zn", "Zn", "Zn", "Zn", "Zn", "Zn", "O", "O", "O", "O", "O", "O", "Zn", "O", "Zn", "Zn", "Zn", "O", "Zn", "Zn", "V", "O", "O", "O", "O", "O", "O", "O", "O", "O", "V", "V", "V", "V", "V", "V", "V", "V", "V", "V", "V", "V", "V", "V", "V", "V", "V", "V", "V", "V", "V", "V", "V", "V", "V", "V", "V", "V", "V", "V", "V", "V", "V", "V", "V", "V", "V", "V", "V", "V", "V", "V", "V", "V", "V", "V", "V", "V", "V", "V", "V", "V", "V", "V", "V", "V", "V", "V", "V", "V"], "cartesian_positions_angstrom": [[2.002, -10.355, -14.682], [-1.746, -3.773, -14.718], [0.53, -4.728, -14.597], [-1.002, -6.562, -14.623], [-3.4, -5.636, -14.591], [-0.26, -1.896, -14.586], [-2.718, -1.032, -14.553], [-0.188, -9.378, -14.474], [-2.587, -8.498, -14.517], [-5.106, -0.008, -14.443], [1.46, -7.5, -14.453], [-4.283, -2.966, -14.49], [-3.121, -10.052, -13.312], [-3.115, -4.123, -13.279], [1.498, -7.395, -12.493], [-0.485, -0.484, -12.481], [-2.416, -2.44, -12.49], [-0.005, -3.18, -12.477], [-3.017, -7.116, -12.527], [-1.542, -5.178, -12.425], [-0.461, -7.61, -12.463], [1.349, -5.416, -12.31], [-4.697, -1.505, -12.45], [0.208, -10.989, -12.251], [1.882, -9.235, -12.067], [-1.811, -9.564, -11.966], [-5.04, -3.82, -11.219], [-0.189, -6.03, -11.244], [-1.563, -3.637, -11.083], [-3.287, -1.49, -11.04], [0.235, -1.613, -11.071], [-3.37, -5.843, -11.067], [0.059, -9.296, -10.114], [-1.625, -7.298, -10.155], [-3.334, -4.008, -10.173], [-1.649, -0.247, -10.103], [-4.823, -0.177, -10.076], [1.778, -7.321, -10.019], [-3.208, -9.384, -9.893], [0.012, -3.303, -9.909], [-1.624, -6.596, -8.309], [-1.604, -0.911, -8.27], [-4.849, -0.916, -8.236], [-3.255, -3.767, -8.267], [1.624, -6.561, -8.223], [0.012, -9.347, -8.08], [-0.005, -3.7, -8.095], [-3.254, -9.363, -7.936], [-0.018, -5.643, -7.616], [-3.219, -5.652, -7.573], [-1.689, -2.77, -7.546], [-4.806, -2.768, -7.518], [-3.23, -0.006, -7.501], [0.012, -0.054, -7.459], [-1.598, -8.418, -7.448], [1.592, -8.404, -7.402], [-1.612, -8.403, -5.497], [-3.231, -5.613, -5.602], [-4.848, -2.812, -5.564], [1.615, -8.398, -5.463], [-0.005, -5.608, -5.622], [-1.634, -2.807, -5.586], [0.006, -11.235, -5.546], [0.003, -0.028, -5.511], [-3.234, -9.358, -4.897], [1.613, -6.508, -4.903], [-0.006, -3.747, -4.928], [-0.002, -9.363, -4.886], [-1.61, -6.524, -4.9], [-3.236, -3.758, -4.904], [-4.847, -0.952, -4.887], [-1.623, -0.954, -4.887], [-3.239, -9.35, -2.929], [1.619, -6.545, -2.929], [0.0, -3.74, -2.929], [0.0, -9.35, -2.929], [-1.619, -6.545, -2.929], [-3.239, -3.74, -2.929], [-4.858, -0.935, -2.929], [-1.619, -0.935, -2.929], [-1.619, -8.415, -2.296], [-3.239, -5.61, -2.296], [-4.858, -2.805, -2.296], [1.619, -8.415, -2.296], [0.0, -5.61, -2.296], [-1.619, -2.805, -2.296], [0.0, -11.219, -2.296], [0.0, 0.0, -2.296], [-1.619, -8.415, -0.316], [-3.239, -5.61, -0.316], [-4.858, -2.805, -0.316], [1.619, -8.415, -0.316], [0.0, -5.61, -0.316], [-1.619, -2.805, -0.316], [0.0, -11.219, -0.316], [0.0, 0.0, -0.316], [-3.239, -9.35, 0.316], [1.619, -6.545, 0.316], [0.0, -3.74, 0.316], [0.0, -9.35, 0.316], [-1.619, -6.545, 0.316], [-3.239, -3.74, 0.316], [-4.858, -0.935, 0.316], [-1.619, -0.935, 0.316], [-3.239, -9.35, 2.296], [1.619, -6.545, 2.296], [0.0, -3.74, 2.296], [0.0, -9.35, 2.296], [-1.619, -6.545, 2.296], [-3.239, -3.74, 2.296], [-4.858, -0.935, 2.296], [-1.619, -0.935, 2.296], [-1.619, -8.415, 2.929], [-3.239, -5.61, 2.929], [-4.858, -2.805, 2.929], [1.619, -8.415, 2.929], [0.0, -5.61, 2.929], [-1.619, -2.805, 2.929], [0.0, -11.219, 2.929], [0.0, 0.0, 2.929], [-1.629, -8.419, 4.898], [-3.194, -5.606, 4.897], [-4.789, -2.775, 4.915], [1.629, -8.397, 4.894], [0.037, -5.602, 4.903], [-1.559, -2.765, 4.95], [0.001, -11.211, 4.941], [-0.041, -0.02, 4.939], [-3.248, -9.353, 5.52], [1.663, -6.537, 5.519], [0.076, -3.735, 5.471], [0.01, -9.317, 5.5], [-1.58, -6.553, 5.51], [-3.179, -3.747, 5.487], [-4.875, -0.903, 5.552], [-1.655, -0.91, 5.643], [-1.408, -2.907, 7.985], [-4.677, -2.793, 8.055], [-4.907, -0.897, 7.555], [0.211, -3.748, 7.478], [-3.271, -9.36, 7.484], [0.012, -9.21, 7.469], [-1.516, -6.552, 7.481], [1.721, -6.505, 7.484], [-0.163, -10.949, 8.226], [-3.082, -3.773, 7.482], [0.091, -5.637, 8.109], [-1.672, -8.393, 8.125], [1.649, -8.367, 8.176], [-1.769, -0.941, 7.765], [-0.057, 0.037, 8.233], [-3.135, -5.642, 8.143], [-2.773, -1.649, 9.847], [-1.847, -8.783, 10.037], [-4.413, -0.67, 10.259], [-1.061, -2.613, 10.093], [0.136, -5.44, 10.064], [1.93, -7.92, 10.076], [2.868, -10.93, 10.15], [-2.782, -5.874, 10.055], [0.46, -10.015, 10.207], [-3.93, -3.218, 10.18], [-2.895, -7.615, 11.221], [1.049, -6.686, 11.286], [-2.136, -10.438, 11.345], [0.051, -3.865, 11.343], [1.985, -9.515, 11.292], [-0.617, -1.116, 11.467], [-0.448, -8.651, 11.33], [-1.371, -5.754, 11.383], [-3.834, -4.889, 11.357], [-2.988, -0.137, 11.593], [-4.726, -2.06, 11.626], [-2.328, -3.017, 11.651], [-2.525, -9.018, 13.449], [-0.931, -7.186, 13.456], [1.511, -8.108, 13.459], [0.59, -5.316, 13.489], [2.32, -10.895, 13.586], [-3.417, -6.267, 13.457], [-0.102, -9.968, 13.578], [-0.251, -2.524, 13.666], [-5.043, -0.624, 13.678], [-1.855, -4.403, 13.608], [-2.647, -1.58, 13.754], [-4.318, -3.489, 13.66], [-4.698, -2.045, 15.842], [-2.271, -2.983, 15.811], [0.148, -3.929, 15.727], [-3.891, -4.873, 15.696], [-1.412, -5.808, 15.671], [1.065, -6.734, 15.62], [-2.951, -7.654, 15.606], [-0.497, -8.568, 15.638], [1.941, -9.5, 15.677], [-2.133, -10.436, 15.724], [-2.984, -0.18, 15.782], [-0.594, -1.094, 15.817], [-4.335, -3.468, 17.972], [-1.879, -4.389, 17.941], [0.584, -5.346, 17.87], [-3.424, -6.274, 17.835], [-0.934, -7.185, 17.83], [1.54, -8.141, 17.85], [-2.479, -9.046, 17.866], [-0.079, -9.993, 17.915], [2.317, -10.91, 17.966], [-5.022, -0.65, 18.006], [-2.628, -1.593, 17.981], [-0.24, -2.508, 17.99], [-3.889, -4.888, 20.044], [-1.381, -5.774, 20.062], [1.054, -6.75, 20.056], [-2.94, -7.652, 20.019], [-0.474, -8.581, 20.059], [1.945, -9.53, 20.084], [-2.086, -10.437, 20.135], [-2.97, -0.167, 20.118], [-0.569, -1.095, 20.18], [-4.693, -2.077, 20.199], [-2.268, -2.999, 20.111], [0.169, -3.949, 20.111]]}}, {"contact_face": "(310)", "contact_strains_percent": [3.0, -5.9], "area_angstrom2": 54.5, "formula": "O63V51Zn54", "electron_barrier_eV": -0.3, "hole_barrier_eV": 2.8, "interface_energy_J_per_m2": -2.84, "rough_electron_barrier_at_the_opposite_face_eV": -0.04, "depth_of_the_deepest_atom_whose_bonding_differs_from_the_bulks_angstrom": 5.1, "k_mesh": [6, 4, 1], "largest_force_eV_per_angstrom": 0.077, "relaxation_settled": true, "thickest_mixed_layer_angstrom": 1.7, "contact_atoms": 51, "contact_atoms_over_3.6_angstrom_from_the_semiconductors": 20, "structure_from_the_learned_potential": {"lattice_angstrom": [[0.0, 5.61, 0.0], [-9.716, 0.0, 0.0], [-0.517, 0.128, 37.592]], "species": ["V", "V", "V", "V", "V", "V", "V", "V", "O", "V", "V", "V", "V", "O", "O", "O", "V", "V", "V", "V", "O", "O", "O", "O", "Zn", "Zn", "Zn", "Zn", "Zn", "Zn", "O", "O", "O", "O", "O", "O", "Zn", "Zn", "Zn", "Zn", "Zn", "Zn", "O", "O", "O", "O", "O", "O", "Zn", "Zn", "Zn", "Zn", "Zn", "Zn", "O", "O", "O", "O", "O", "O", "Zn", "Zn", "Zn", "Zn", "Zn", "Zn", "O", "O", "O", "O", "O", "O", "Zn", "Zn", "Zn", "Zn", "Zn", "Zn", "O", "O", "O", "O", "O", "O", "Zn", "Zn", "Zn", "Zn", "Zn", "Zn", "O", "O", "O", "O", "O", "O", "Zn", "Zn", "Zn", "Zn", "Zn", "Zn", "Zn", "Zn", "O", "O", "O", "Zn", "O", "Zn", "Zn", "O", "Zn", "O", "O", "Zn", "O", "O", "Zn", "O", "Zn", "Zn", "Zn", "O", "Zn", "O", "O", "O", "O", "V", "V", "V", "O", "O", "O", "O", "V", "V", "V", "V", "V", "V", "V", "V", "V", "V", "V", "V", "V", "V", "V", "V", "V", "V", "V", "V", "V", "V", "V", "V", "V", "V", "V", "V", "V", "V", "V", "V"], "cartesian_positions_angstrom": [[-6.784, 2.683, -15.833], [-6.687, 5.504, -15.565], [-1.845, 1.296, -15.498], [-1.846, 4.097, -15.481], [-9.586, 2.686, -14.742], [-9.609, 5.501, -14.716], [-4.817, 4.081, -14.613], [-4.781, 1.316, -14.541], [-6.203, 2.691, -13.996], [-2.746, 5.512, -13.582], [-7.571, 1.214, -13.586], [-2.81, 2.723, -13.526], [-7.533, 4.185, -13.572], [-8.834, 2.703, -12.899], [-8.843, 5.488, -12.834], [-3.951, 4.235, -12.778], [-0.56, 4.061, -12.695], [-0.603, 1.304, -12.653], [-5.42, 5.602, -12.599], [-5.296, 2.917, -12.313], [-1.723, 2.694, -11.956], [-1.711, 5.475, -11.943], [-6.49, 1.334, -11.859], [-4.886, 2.947, -10.506], [-3.771, 1.376, -10.14], [-0.978, 5.099, -10.096], [-6.886, 2.308, -10.084], [-8.416, 4.232, -10.054], [-4.689, 4.817, -9.996], [-9.368, 1.696, -9.966], [-3.23, 1.843, -8.289], [-1.62, 4.718, -8.273], [-6.478, 1.851, -8.186], [-8.099, 4.68, -8.108], [-4.842, 4.65, -8.061], [0.01, 1.892, -8.033], [-1.661, 2.836, -7.602], [-4.84, 2.757, -7.532], [-6.479, 5.61, -7.515], [-3.203, 0.012, -7.498], [-9.714, 5.607, -7.444], [-8.057, 2.813, -7.42], [-6.472, 0.001, -5.546], [-8.091, 2.806, -5.484], [-3.23, 0.004, -5.55], [-4.849, 2.791, -5.564], [-0.011, 0.0, -5.506], [-1.638, 2.817, -5.612], [-8.088, 4.69, -4.887], [-0.03, 1.888, -4.905], [-4.855, 4.663, -4.912], [-6.459, 1.861, -4.89], [-1.63, 4.656, -4.892], [-3.23, 1.873, -4.9], [-8.097, 4.675, -2.929], [0.0, 1.87, -2.929], [-4.858, 4.675, -2.929], [-6.478, 1.87, -2.929], [-1.619, 4.675, -2.929], [-3.239, 1.87, -2.929], [-6.478, 0.0, -2.296], [-8.097, 2.805, -2.296], [-3.239, 0.0, -2.296], [-4.858, 2.805, -2.296], [0.0, 0.0, -2.296], [-1.619, 2.805, -2.296], [-6.478, 0.0, -0.316], [-8.097, 2.805, -0.316], [-3.239, 0.0, -0.316], [-4.858, 2.805, -0.316], [0.0, 0.0, -0.316], [-1.619, 2.805, -0.316], [-8.097, 4.675, 0.316], [0.0, 1.87, 0.316], [-4.858, 4.675, 0.316], [-6.478, 1.87, 0.316], [-1.619, 4.675, 0.316], [-3.239, 1.87, 0.316], [-8.097, 4.675, 2.296], [0.0, 1.87, 2.296], [-4.858, 4.675, 2.296], [-6.478, 1.87, 2.296], [-1.619, 4.675, 2.296], [-3.239, 1.87, 2.296], [-6.478, 0.0, 2.929], [-8.097, 2.805, 2.929], [-3.239, 0.0, 2.929], [-4.858, 2.805, 2.929], [0.0, 0.0, 2.929], [-1.619, 2.805, 2.929], [-6.474, -0.016, 4.928], [-8.086, 2.773, 4.943], [-3.246, 0.038, 4.903], [-4.89, 2.821, 4.903], [-0.002, -0.025, 4.942], [-1.601, 2.821, 4.897], [-8.084, 4.65, 5.517], [-0.006, 1.85, 5.5], [-4.834, 4.699, 5.532], [-6.467, 1.835, 5.541], [-1.664, 4.696, 5.526], [-3.244, 1.903, 5.64], [-1.898, 2.611, 7.654], [-4.602, 2.631, 7.665], [-8.068, 4.602, 7.528], [-4.819, 4.605, 7.553], [-0.072, 1.828, 7.548], [-9.74, 5.51, 8.012], [-1.698, 4.602, 7.565], [-8.088, 2.711, 8.057], [-3.275, -0.046, 8.314], [-6.398, 1.77, 7.603], [-6.439, 5.466, 8.203], [-3.266, 1.9, 8.917], [-0.006, 5.387, 10.006], [-1.567, 4.358, 10.532], [-7.993, 2.626, 10.081], [-3.23, 5.219, 10.329], [-6.411, 1.669, 10.585], [-6.451, 5.356, 10.285], [-9.582, 1.613, 10.602], [-3.174, 1.589, 10.849], [-8.144, 4.47, 10.804], [-1.451, 2.583, 11.194], [-4.846, 4.452, 11.164], [-4.898, 2.477, 11.569], [-9.21, 4.228, 12.526], [-9.222, 1.342, 12.592], [-4.48, 0.024, 12.696], [-0.645, 2.788, 13.224], [-5.533, 1.488, 13.316], [-0.618, -0.029, 13.393], [-2.113, 4.201, 13.408], [-2.08, 1.351, 13.464], [-6.952, 2.817, 13.462], [-6.925, 0.128, 13.561], [-3.417, -0.018, 14.169], [-8.12, 4.23, 14.193], [-3.268, 2.778, 14.287], [-8.209, 1.458, 14.253], [-6.145, 2.884, 15.28], [-1.376, 4.179, 15.339], [-1.37, 1.401, 15.367], [-6.226, -0.0, 15.379], [-4.309, 1.409, 16.155], [-9.164, 0.004, 16.158], [-9.144, 2.826, 16.177], [-4.251, 4.22, 16.222], [-7.245, 1.424, 17.131], [-7.225, 4.22, 17.149], [-2.376, 2.796, 17.191], [-2.382, -0.005, 17.173], [-5.275, 2.812, 18.142], [-5.28, 0.017, 18.139], [-0.425, 4.21, 18.132], [-0.431, 1.402, 18.128], [-3.328, 4.211, 19.154], [-3.33, 1.412, 19.14], [-8.186, 0.006, 19.083], [-8.18, 2.815, 19.088], [-1.399, 0.005, 20.109], [-1.402, 2.81, 20.112], [-6.219, 1.391, 20.069], [-6.214, 4.236, 20.087], [-9.166, 1.396, 21.019], [-9.162, 4.237, 21.03], [-4.299, 2.809, 21.105], [-4.266, 0.016, 21.115]]}, "structure_relaxed_in_r2scan": {"lattice_angstrom": [[0.0, 5.61, 0.0], [-9.716, 0.0, 0.0], [-0.447, 0.11, 37.627]], "species": ["V", "V", "V", "V", "V", "V", "V", "V", "O", "V", "V", "V", "V", "O", "O", "O", "V", "V", "V", "V", "O", "O", "O", "O", "Zn", "Zn", "Zn", "Zn", "Zn", "Zn", "O", "O", "O", "O", "O", "O", "Zn", "Zn", "Zn", "Zn", "Zn", "Zn", "O", "O", "O", "O", "O", "O", "Zn", "Zn", "Zn", "Zn", "Zn", "Zn", "O", "O", "O", "O", "O", "O", "Zn", "Zn", "Zn", "Zn", "Zn", "Zn", "O", "O", "O", "O", "O", "O", "Zn", "Zn", "Zn", "Zn", "Zn", "Zn", "O", "O", "O", "O", "O", "O", "Zn", "Zn", "Zn", "Zn", "Zn", "Zn", "O", "O", "O", "O", "O", "O", "Zn", "Zn", "Zn", "Zn", "Zn", "Zn", "Zn", "Zn", "O", "O", "O", "Zn", "O", "Zn", "Zn", "O", "Zn", "O", "O", "Zn", "O", "O", "Zn", "O", "Zn", "Zn", "Zn", "O", "Zn", "O", "O", "O", "O", "V", "V", "V", "O", "O", "O", "O", "V", "V", "V", "V", "V", "V", "V", "V", "V", "V", "V", "V", "V", "V", "V", "V", "V", "V", "V", "V", "V", "V", "V", "V", "V", "V", "V", "V", "V", "V", "V", "V"], "cartesian_positions_angstrom": [[-6.754, 2.75, -15.813], [-6.681, 5.567, -15.582], [-1.852, 1.352, -15.541], [-1.864, 4.147, -15.534], [-9.58, 2.738, -14.753], [-9.595, 5.562, -14.733], [-4.816, 4.154, -14.657], [-4.766, 1.401, -14.546], [-6.146, 2.761, -13.972], [-2.742, 5.564, -13.596], [-7.56, 1.294, -13.587], [-2.758, 2.804, -13.583], [-7.532, 4.231, -13.595], [-8.827, 2.782, -12.876], [-8.833, 5.565, -12.836], [-3.938, 4.267, -12.8], [-0.562, 4.142, -12.724], [-0.576, 1.376, -12.688], [-5.389, 5.642, -12.571], [-5.319, 3.034, -12.249], [-1.701, 2.767, -11.99], [-1.687, 5.552, -11.958], [-6.483, 1.384, -11.876], [-4.828, 2.897, -10.479], [-3.737, 1.326, -10.133], [-0.973, 5.044, -10.106], [-6.865, 2.276, -10.065], [-8.412, 4.218, -10.067], [-4.718, 4.783, -10.006], [-9.407, 1.757, -9.985], [-3.229, 1.824, -8.257], [-1.626, 4.701, -8.256], [-6.478, 1.826, -8.158], [-8.108, 4.642, -8.069], [-4.856, 4.63, -8.057], [0.005, 1.86, -8.015], [-1.651, 2.819, -7.614], [-4.838, 2.738, -7.536], [-6.492, 5.58, -7.517], [-3.216, -0.012, -7.507], [-9.718, 5.583, -7.456], [-8.069, 2.782, -7.425], [-6.475, -0.014, -5.53], [-8.092, 2.788, -5.473], [-3.234, -0.009, -5.541], [-4.85, 2.779, -5.551], [-0.015, -0.016, -5.498], [-1.64, 2.805, -5.6], [-8.093, 4.674, -4.897], [-0.032, 1.872, -4.916], [-4.857, 4.653, -4.919], [-6.461, 1.849, -4.897], [-1.632, 4.646, -4.9], [-3.229, 1.862, -4.909], [-8.097, 4.675, -2.929], [0.0, 1.87, -2.929], [-4.858, 4.675, -2.929], [-6.478, 1.87, -2.929], [-1.619, 4.675, -2.929], [-3.239, 1.87, -2.929], [-6.478, 0.0, -2.296], [-8.097, 2.805, -2.296], [-3.239, 0.0, -2.296], [-4.858, 2.805, -2.296], [0.0, 0.0, -2.296], [-1.619, 2.805, -2.296], [-6.478, 0.0, -0.316], [-8.097, 2.805, -0.316], [-3.239, 0.0, -0.316], [-4.858, 2.805, -0.316], [0.0, 0.0, -0.316], [-1.619, 2.805, -0.316], [-8.097, 4.675, 0.316], [0.0, 1.87, 0.316], [-4.858, 4.675, 0.316], [-6.478, 1.87, 0.316], [-1.619, 4.675, 0.316], [-3.239, 1.87, 0.316], [-8.097, 4.675, 2.296], [0.0, 1.87, 2.296], [-4.858, 4.675, 2.296], [-6.478, 1.87, 2.296], [-1.619, 4.675, 2.296], [-3.239, 1.87, 2.296], [-6.478, 0.0, 2.929], [-8.097, 2.805, 2.929], [-3.239, 0.0, 2.929], [-4.858, 2.805, 2.929], [0.0, 0.0, 2.929], [-1.619, 2.805, 2.929], [-6.486, -0.018, 4.922], [-8.097, 2.763, 4.941], [-3.253, 0.025, 4.896], [-4.903, 2.813, 4.899], [-0.012, -0.026, 4.938], [-1.606, 2.818, 4.886], [-8.096, 4.645, 5.517], [-0.022, 1.85, 5.523], [-4.844, 4.69, 5.542], [-6.475, 1.831, 5.56], [-1.671, 4.682, 5.546], [-3.252, 1.875, 5.629], [-1.932, 2.604, 7.68], [-4.627, 2.639, 7.673], [-8.091, 4.611, 7.519], [-4.848, 4.607, 7.556], [-0.083, 1.834, 7.566], [-9.758, 5.516, 8.039], [-1.71, 4.596, 7.572], [-8.112, 2.733, 8.086], [-3.295, -0.036, 8.322], [-6.431, 1.776, 7.63], [-6.465, 5.463, 8.217], [-3.326, 1.892, 8.94], [-0.017, 5.374, 10.028], [-1.572, 4.306, 10.504], [-7.999, 2.633, 10.103], [-3.225, 5.178, 10.299], [-6.411, 1.669, 10.564], [-6.468, 5.356, 10.29], [-9.576, 1.599, 10.649], [-3.183, 1.558, 10.871], [-8.158, 4.47, 10.86], [-1.457, 2.555, 11.196], [-4.839, 4.454, 11.172], [-4.938, 2.49, 11.566], [-9.211, 4.237, 12.568], [-9.225, 1.354, 12.631], [-4.43, 0.086, 12.639], [-0.63, 2.793, 13.298], [-5.508, 1.489, 13.293], [-0.627, -0.015, 13.446], [-2.108, 4.195, 13.426], [-2.08, 1.382, 13.484], [-6.944, 2.822, 13.549], [-6.916, 0.153, 13.596], [-3.413, 0.027, 14.185], [-8.158, 4.252, 14.265], [-3.265, 2.81, 14.336], [-8.223, 1.476, 14.314], [-6.109, 2.91, 15.318], [-1.356, 4.211, 15.373], [-1.351, 1.421, 15.404], [-6.172, 0.035, 15.38], [-4.291, 1.44, 16.217], [-9.147, 0.032, 16.224], [-9.124, 2.842, 16.233], [-4.235, 4.228, 16.262], [-7.195, 1.454, 17.184], [-7.183, 4.237, 17.144], [-2.316, 2.811, 17.205], [-2.337, 0.009, 17.195], [-5.233, 2.827, 18.148], [-5.246, 0.038, 18.166], [-0.377, 4.22, 18.143], [-0.394, 1.405, 18.148], [-3.297, 4.232, 19.174], [-3.283, 1.422, 19.18], [-8.151, 0.033, 19.122], [-8.132, 2.835, 19.106], [-1.322, 0.028, 20.148], [-1.362, 2.824, 20.149], [-6.156, 1.434, 20.116], [-6.18, 4.277, 20.099], [-9.105, 1.431, 21.07], [-9.094, 4.262, 21.088], [-4.212, 2.847, 21.15], [-4.217, 0.067, 21.138]]}}], "notes_on_the_results": {"notes": ["in cells 1, 2 and 3 one or more of the contact's atoms have at least four O neighbours, as in their oxide, which the mixed layer's thickness can miss; the barrier is that of this reacted interface", "in cells 1, 2 and 3 the two interfaces together hold much more O than the semiconductor's formula gives, as the search could add and remove atoms; a real contact with less O to draw on could have another barrier", "at electron barriers under 0.37 eV the Fermi level is inside r²SCAN's own conduction band, whose electrons may hold the barrier up", "in 1 of its 3 cells the two crystals have mixed, so the interface isn't abrupt: the barrier there is that of the mixed layer found, and not of the contact's own crystal and face, and the interface energy includes the heat of that reaction, as far as this thin cell and short search let it go", "the search could add or remove atoms at the chemical potentials given, as if from a reservoir, and the interface energy includes what that gained; had the two crystals been their only source, with pure elements left over, the same cells would give −0.58 J/m², or less if those elements reacted in turn"]}, "run_times": ["structure search with the learned potential PET-MAD, 7 runs (134 to 222 atoms): 549 to 859 s each on 16 vCPUs (AMD EPYC, Intel Xeon).", "r²SCAN relaxation in our DFT code, 3 runs (155 to 222 atoms): 291 to 1,097 s each on 16 vCPUs (AMD EPYC, Intel Xeon).", "r²SCAN single point in our DFT code (155 atoms): 1,044 s on 16 vCPUs (AMD EPYC).", "r²SCAN single point in our DFT code, 2 runs (168 to 222 atoms): 330 to 725 s each on 16 vCPUs (AMD EPYC)."]}